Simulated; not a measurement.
{"series": "Substitutes for C, and its vacancy, at the Lomer edge dislocation (Si core) in 3C-SiC", "what_changes": "the defect", "about": "These values are gathered from the members' own records, and the series may have further members that aren't given here. A pair of members is compared in the methods that have both. The methods disagree on it if two put it in opposite orders, each by more than any stated margin, and it's otherwise too close to tell if one is within that margin. Signs are counted likewise. A percentage is null where the mean size is within the margin. Agreement between methods doesn't show that they're right.", "quantities": [{"quantity": "the binding energy at the best place found, with the Fermi level at mid-gap unless a note says otherwise, in eV (positive for attraction)", "methods_and_checks": ["Plane-wave PAW DFT, on periodic arrays of dislocations 1 to 4 nm apart. r²SCAN relaxed the structures, and the other methods are single points. This kind of calculation missed its small check against measurements. In Si, r²SCAN binds neutral O 44% and neutral B 90% more strongly than measured, and neutral Au 53% more weakly, though measurements average over sites. A weaker check of sites, mostly against images of nitride alloys, passed with 9 of 10: in eight cases in GaN, AlN and diamond (four from one experiment) r²SCAN puts the solute on the observed side of the core, as its size alone would, and in GaN it picks the dislocation that gathers more Al, but not the one that gathers more Mg. Binding energies in other hosts, and the charge levels, are unchecked."], "members": [{"member": "vacancy", "note": "Its charge is +2 at the core and +2 in the perfect crystal. Its record lists doubts.", "r²SCAN": 1.51, "HSE06": 1.54, "dielectric-dependent r²SCAN hybrid": 1.66}, {"member": "B", "note": "Its charge is −1 at the core and −1 in the perfect crystal. Its record lists doubts.", "r²SCAN": 1.63, "HSE06": 1.67, "dielectric-dependent r²SCAN hybrid": 1.68}, {"member": "N", "note": "Its charge is +1 at the core and +1 in the perfect crystal. Its record lists doubts.", "r²SCAN": 0.62, "HSE06": 0.62, "dielectric-dependent r²SCAN hybrid": 0.65}, {"member": "O", "note": "Its charge is +2 at the core and +2 in the perfect crystal. Its record lists doubts.", "r²SCAN": 1.48, "HSE06": 1.52, "dielectric-dependent r²SCAN hybrid": 1.63}, {"member": "F", "note": "Its charge is +1 at the core and +2 in the perfect crystal. Its record lists doubts.", "r²SCAN": 3.29, "HSE06": 3.15, "dielectric-dependent r²SCAN hybrid": 3.41}, {"member": "Si", "note": "Its record lists doubts.", "r²SCAN": 4.36, "HSE06": 4.36, "dielectric-dependent r²SCAN hybrid": 4.46}, {"member": "P", "note": "Its charge is +1 at the core and +1 in the perfect crystal. Its record lists doubts.", "r²SCAN": 3.19, "HSE06": 3.17, "dielectric-dependent r²SCAN hybrid": 3.27}, {"member": "S", "note": "Its charge is +2 at the core and +2 in the perfect crystal. Its record lists doubts.", "r²SCAN": 2.86, "HSE06": 2.81, "dielectric-dependent r²SCAN hybrid": 2.94}, {"member": "Cl", "note": "Its charge is +3 at the core and +3 in the perfect crystal. Its record lists doubts.", "r²SCAN": 3.55, "HSE06": 3.5, "dielectric-dependent r²SCAN hybrid": 3.66}], "agreement": {"margin": 0.03, "all methods": {"on_each_member's_sign": {"agree": 9, "disagree": 0}, "on_each_pair's_order": {"agree": 33, "disagree": 0, "too_close_to_tell": 3}}, "HSE06 against r²SCAN": {"on_each_member's_sign": {"agree": 9, "disagree": 0}, "on_each_pair's_order": {"agree": 34, "disagree": 0, "too_close_to_tell": 2}, "mean_difference": -0.0167, "mean_absolute_difference_as_percent_of_the_mean_size": 1.6, "mean_absolute_difference_in_changes_between_members_as_percent_of_their_mean_size": 4.5}, "dielectric-dependent r²SCAN hybrid against r²SCAN": {"on_each_member's_sign": {"agree": 9, "disagree": 0}, "on_each_pair's_order": {"agree": 34, "disagree": 0, "too_close_to_tell": 2}, "mean_difference": 0.0967, "mean_absolute_difference_as_percent_of_the_mean_size": 3.9, "mean_absolute_difference_in_changes_between_members_as_percent_of_their_mean_size": 3.4}}}]}